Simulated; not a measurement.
{"formula": "Sr3GeO5", "space_group": "P4/ncc", "property": "Bader charges", "method": {"name": "r²SCAN, with Bader's analysis of the density", "program": "our DFT code", "known_error": "In our tests on over 100 crystals, our DFT code's and VASP's mean charges of an element differed by 0.01 e in the median, and by about 0.3 e at most, in perchlorates, where our DFT code's match a calculation with all the electrons."}, "notes": ["Sites are numbered by element in the order of the structure's list, and are given only where an element's atoms differ by 0.05 e or more.", "A Bader charge is not an oxidation state: in a salt it's usually smaller, and in an alloy it also counts how the atoms share the space.", "Our own script averages the atoms' charges, and gives any maximum of the density on a bond between two like atoms of a non-metal or metalloid to those atoms.", "The remaining notes are on the crystal's structure and ground state.", "The gap in r²SCAN is typically 20 to 30% too narrow, by our tests."], "structure": {"origin_choice": 2, "cell": {"a": 7.074, "c": 11.116}, "sites": [["Sr", "4c", 0.25, 0.25, 0.0114], ["Sr", "8f", 0.0558, 0.9442, 0.25], ["Ge", "4b", 0.75, 0.25, 0], ["O", "4c", 0.25, 0.25, 0.2921], ["O", "16g", 0.0755, 0.663, 0.4023]], "relaxed_in": "r²SCAN", "starting_structure": "a calculated one from the Alexandria database"}, "values": {"mean_charges_e": {"Sr": 1.6, "Ge": 2.37, "O": -1.43}, "charges_of_unlike_sites_e": {"O1": -1.53, "O2": -1.41}, "mean_basin_volumes_Å3": {"Sr": 16.9, "Ge": 8.0, "O": 16.1}}, "ground_state": {"method": "r²SCAN", "program": "our DFT code", "energy_above_hull_meV_per_atom": 6, "magnetic_order": "none"}, "run_times": {"this_property": ["Our DFT code, r²SCAN single point with Bader charges (36 atoms, 72 k-points): 14 s on 16 vCPUs (AMD EPYC)."]}}